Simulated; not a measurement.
{"material": "amorphous Al₀.₆La₀.₄O₁.₅ on monolayer MoS₂", "family": "amorphous insulators on monolayer channels", "design": {"channel": "MoS2", "host": "Al", "guest": "La", "share": 0.4, "nitrogen": 0}, "what": "one cell of amorphous Al₀.₆La₀.₄O₁.₅", "formula": "Al25La17O63", "method": "Quenched from the melt with the learned potential PET-MAD, which also gave the vibrations, and relaxed with its cell in r²SCAN (our DFT code). The gap with vibrations is from one snapshot, so its difference from the gap at rest is noisy. A gap is at Γ. It passes over one filled level for every 20 anions, and up to as many empty ones that are spread over fewer than ten atoms. The optical permittivity is from r²SCAN in VASP.", "check_against_measurements": {"summary": "This method failed its check, against 20 barriers for holes by photoemission on MoS₂ and WS₂ of one or more layers. A change of insulator was 1.31 eV off (root mean square), where 0.5 was allowed and predicting no change gives 1.28. The values were 1.0 eV off, and the worst, one each of TiO₂ and ZnO, 2.5 eV. Three changes of channel on silica were 0.95 eV off, against 0.57. Six conduction edges by internal photoemission were from 0.4 eV too low to 1.4 eV too high. These figures are from before hydrogen was tethered to the anions in the melt. The channel's gap, which the barrier for electrons subtracts, is unchecked, as are the density, the permittivity and the bonds.", "properties": {}}, "caveats": ["By our own rule, a cell is partly crystallised if its cations' strongest Bragg peak is over half a perfect crystal's. Glassy ones have 0.15 to 0.4 of it, and some lie between.", "The hybrid's gaps of these glasses can miss those of real films by about 2 eV either way. Silica's is 9.9 eV against a measured 8.9 (Afanas'ev and Stesmans, 2000)."], "quench_ps": 13.8, "partly_crystallised": false, "density_g_cm3": 4.502, "optical_permittivity_zz": 3.282, "gap_ev": {"r2scan": 4.212, "hse06": 5.279, "dielectric_dependent_pbe0": 6.525, "dielectric_dependent_pbe0_with_vibrations": 6.293}, "cations": {"Al": {"anions_around": 4.12, "median_bond_angstrom": 1.774}, "La": {"anions_around": 7.0, "median_bond_angstrom": 2.515}}, "largest_force_left_ev_angstrom": 0.044, "structure_from_learned_potential": {"lattice_angstrom": [[11.443, 0.0, 0.0], [0.0, 11.443, 0.0], [0.0, 0.0, 11.443]], "sites_fractional": [["O", 0.7505, 0.2753, 0.6935], ["Al", 0.3599, 0.9705, 0.2496], ["Al", 0.7807, 0.9058, 0.7704], ["La", 0.29, 0.8135, 0.4647], ["Al", 0.8166, 0.6898, 0.5746], ["O", 0.1744, 0.9708, 0.5264], ["O", 0.5353, 0.8086, 0.9583], ["Al", 0.2326, 0.4985, 0.3044], ["O", 0.2983, 0.6178, 0.8383], ["O", 0.9679, 0.6414, 0.224], ["Al", 0.2077, 0.5093, 0.8955], ["O", 0.1241, 0.4603, 0.7738], ["O", 0.9152, 0.2387, 0.1544], ["Al", 0.7603, 0.4239, 0.9767], ["O", 0.09, 0.5311, 0.9924], ["O", 0.1013, 0.758, 0.8891], ["O", 0.2359, 0.6287, 0.2292], ["O", 0.7469, 0.8048, 0.6543], ["O", 0.4861, 0.6025, 0.175], ["Al", 0.8315, 0.5915, 0.1791], ["O", 0.8189, 0.4574, 0.834], ["O", 0.6281, 0.0661, 0.4899], ["Al", 0.8377, 0.9337, 0.348], ["O", 0.3221, 0.446, 0.9746], ["O", 0.5685, 0.4834, 0.4231], ["O", 0.9639, 0.875, 0.2719], ["O", 0.7494, 0.5287, 0.2924], ["La", 0.0476, 0.3928, 0.1272], ["O", 0.874, 0.0172, 0.7212], ["O", 0.086, 0.7212, 0.4459], ["O", 0.3597, 0.0495, 0.9547], ["Al", 0.7239, 0.464, 0.4295], ["La", 0.6068, 0.0846, 0.2698], ["La", 0.9435, 0.6352, 0.8669], ["O", 0.914, 0.0686, 0.9617], ["O", 0.9212, 0.9747, 0.4765], ["O", 0.8074, 0.0872, 0.3204], ["O", 0.9717, 0.2246, 0.3833], ["La", 0.4746, 0.6003, 0.9604], ["O", 0.0746, 0.3568, 0.5767], ["Al", 0.3194, 0.327, 0.0634], ["La", 0.0909, 0.0423, 0.3484], ["O", 0.2751, 0.3742, 0.2108], ["O", 0.4331, 0.9085, 0.5943], ["O", 0.7841, 0.2713, 0.9458], ["O", 0.7754, 0.3214, 0.4267], ["La", 0.5519, 0.1571, 0.9378], ["Al", 0.0826, 0.315, 0.4307], ["O", 0.4215, 0.1404, 0.6186], ["La", 0.8028, 0.143, 0.5455], ["Al", 0.9742, 0.0804, 0.8257], ["Al", 0.233, 0.7514, 0.8111], ["O", 0.8353, 0.8107, 0.8802], ["O", 0.7345, 0.698, 0.132], ["Al", 0.4338, 0.4184, 0.4581], ["La", 0.6252, 0.7123, 0.3128], ["O", 0.4548, 0.2616, 0.0873], ["Al", 0.4045, 0.8914, 0.9965], ["O", 0.2013, 0.2242, 0.399], ["O", 0.8383, 0.7468, 0.429], ["Al", 0.3939, 0.2726, 0.6906], ["La", 0.7147, 0.8755, 0.0358], ["O", 0.9499, 0.6645, 0.6545], ["O", 0.6991, 0.2677, 0.218], ["O", 0.0931, 0.4441, 0.344], ["La", 0.6183, 0.4421, 0.7003], ["Al", 0.4819, 0.0389, 0.5215], ["O", 0.6501, 0.9668, 0.8237], ["O", 0.7033, 0.8936, 0.2783], ["Al", 0.8315, 0.1602, 0.0486], ["O", 0.4653, 0.9569, 0.1371], ["O", 0.6165, 0.4514, 0.0015], ["Al", 0.2435, 0.0961, 0.0538], ["Al", 0.3127, 0.2398, 0.2989], ["La", 0.5632, 0.4041, 0.2042], ["Al", 0.1125, 0.3154, 0.7204], ["Al", 0.8363, 0.2402, 0.2961], ["Al", 0.9711, 0.735, 0.3456], ["O", 0.2943, 0.1141, 0.2071], ["O", 0.2472, 0.2451, 0.7331], ["O", 0.4221, 0.0226, 0.3798], ["La", 0.5388, 0.8095, 0.7422], ["Al", 0.3686, 0.6989, 0.2008], ["O", 0.9869, 0.2396, 0.786], ["O", 0.6991, 0.0807, 0.0716], ["La", 0.1237, 0.5671, 0.5788], ["O", 0.4328, 0.3926, 0.6064], ["O", 0.3279, 0.7737, 0.0706], ["O", 0.7508, 0.5524, 0.5535], ["O", 0.1965, 0.2416, 0.0302], ["Al", 0.8464, 0.3059, 0.8035], ["O", 0.4977, 0.2899, 0.803], ["O", 0.3106, 0.5096, 0.4346], ["O", 0.4405, 0.2975, 0.3586], ["O", 0.431, 0.7795, 0.3163], ["La", 0.0216, 0.8781, 0.6238], ["O", 0.0969, 0.0098, 0.7738], ["O", 0.5674, 0.6138, 0.7783], ["La", 0.2835, 0.0257, 0.7273], ["La", 0.119, 0.7993, 0.1062], ["O", 0.8613, 0.4875, 0.0702], ["O", 0.147, 0.9829, 0.0701], ["O", 0.3436, 0.8551, 0.8415], ["O", 0.2033, 0.7514, 0.6586], ["O", 0.2288, 0.8954, 0.283]]}, "structure_after_r2scan": {"lattice_angstrom": [[11.53, 0.282, -0.016], [0.282, 11.314, -0.151], [-0.016, -0.151, 11.441]], "sites_fractional": [["O", 0.7452, 0.2764, 0.6836], ["Al", 0.3774, 0.9594, 0.2512], ["Al", 0.7776, 0.9034, 0.7747], ["La", 0.2844, 0.7933, 0.4568], ["Al", 0.8198, 0.6834, 0.5776], ["O", 0.1756, 0.9613, 0.5225], ["O", 0.5315, 0.8016, 0.9511], ["Al", 0.2421, 0.5211, 0.3102], ["O", 0.2846, 0.6106, 0.8393], ["O", 0.9629, 0.607, 0.2399], ["Al", 0.2036, 0.5012, 0.9002], ["O", 0.1147, 0.4527, 0.7809], ["O", 0.8978, 0.2535, 0.1351], ["Al", 0.7544, 0.4255, 0.9731], ["O", 0.091, 0.5341, 0.0013], ["O", 0.0973, 0.7627, 0.8924], ["O", 0.2401, 0.6608, 0.2471], ["O", 0.7442, 0.8008, 0.6574], ["O", 0.4871, 0.6136, 0.1762], ["Al", 0.8246, 0.583, 0.1836], ["O", 0.8093, 0.4597, 0.8306], ["O", 0.6319, 0.0629, 0.4837], ["Al", 0.8505, 0.9388, 0.3369], ["O", 0.3247, 0.4327, 0.9659], ["O", 0.5772, 0.4517, 0.4532], ["O", 0.9692, 0.8556, 0.2667], ["O", 0.7342, 0.528, 0.2942], ["La", 0.0469, 0.3945, 0.1427], ["O", 0.8684, 0.0096, 0.7189], ["O", 0.0875, 0.7143, 0.4502], ["O", 0.3473, 0.0456, 0.9629], ["Al", 0.7298, 0.4565, 0.4308], ["La", 0.6157, 0.0983, 0.2638], ["La", 0.9441, 0.626, 0.8714], ["O", 0.9118, 0.0624, 0.9545], ["O", 0.9272, 0.9767, 0.468], ["O", 0.831, 0.094, 0.3086], ["O", 0.0044, 0.2565, 0.3279], ["La", 0.4642, 0.5937, 0.9542], ["O", 0.0679, 0.3445, 0.5785], ["Al", 0.3149, 0.3323, 0.0759], ["La", 0.0968, 0.0437, 0.3342], ["O", 0.2682, 0.4124, 0.202], ["O", 0.4433, 0.8971, 0.5732], ["O", 0.7721, 0.2701, 0.9319], ["O", 0.8081, 0.321, 0.4287], ["La", 0.5424, 0.1624, 0.9343], ["Al", 0.0978, 0.3178, 0.4305], ["O", 0.4244, 0.1331, 0.6215], ["La", 0.8004, 0.1397, 0.5414], ["Al", 0.9698, 0.0746, 0.8195], ["Al", 0.2278, 0.7515, 0.8117], ["O", 0.8271, 0.8053, 0.8856], ["O", 0.7384, 0.7053, 0.1446], ["Al", 0.4306, 0.4187, 0.4617], ["La", 0.6349, 0.729, 0.318], ["O", 0.4543, 0.263, 0.0935], ["Al", 0.4039, 0.8937, 0.9913], ["O", 0.2108, 0.2084, 0.4187], ["O", 0.8437, 0.7403, 0.4341], ["Al", 0.3848, 0.2693, 0.6918], ["La", 0.6992, 0.8755, 0.0358], ["O", 0.9531, 0.6579, 0.6566], ["O", 0.6938, 0.2777, 0.2399], ["O", 0.1243, 0.4615, 0.3844], ["La", 0.6057, 0.4382, 0.6813], ["Al", 0.4899, 0.0336, 0.5201], ["O", 0.6444, 0.9675, 0.8275], ["O", 0.7133, 0.9051, 0.2788], ["Al", 0.8268, 0.1623, 0.0349], ["O", 0.481, 0.9566, 0.1322], ["O", 0.6125, 0.4542, 0.01], ["Al", 0.2367, 0.0988, 0.066], ["Al", 0.3377, 0.1873, 0.3411], ["La", 0.55, 0.4122, 0.207], ["Al", 0.1043, 0.307, 0.7222], ["Al", 0.8479, 0.2484, 0.2859], ["Al", 0.9736, 0.7187, 0.3484], ["O", 0.3005, 0.108, 0.2114], ["O", 0.2418, 0.2353, 0.7345], ["O", 0.4239, 0.0522, 0.3775], ["La", 0.54, 0.8064, 0.7388], ["Al", 0.3715, 0.7152, 0.2003], ["O", 0.9786, 0.234, 0.7809], ["O", 0.6977, 0.0895, 0.0677], ["La", 0.1308, 0.5564, 0.5868], ["O", 0.4009, 0.3916, 0.6057], ["O", 0.3268, 0.7847, 0.0692], ["O", 0.7491, 0.553, 0.5525], ["O", 0.1925, 0.2481, 0.0466], ["Al", 0.8378, 0.307, 0.7956], ["O", 0.4951, 0.2931, 0.7953], ["O", 0.339, 0.5427, 0.4278], ["O", 0.4324, 0.3001, 0.3578], ["O", 0.439, 0.8099, 0.3061], ["La", 0.0205, 0.8692, 0.6147], ["O", 0.094, 0.0031, 0.7658], ["O", 0.5517, 0.6091, 0.772], ["La", 0.2754, 0.0167, 0.7067], ["La", 0.1177, 0.8073, 0.1008], ["O", 0.8565, 0.4917, 0.062], ["O", 0.13, 0.0007, 0.0971], ["O", 0.3406, 0.8516, 0.8359], ["O", 0.2039, 0.7506, 0.6583], ["O", 0.2391, 0.9013, 0.2857]]}, "run_times": ["r²SCAN and HSE06 on the channel in our DFT code, 2 runs (3 to 12 atoms): 8 to 30 s each on 16 vCPUs (AMD EPYC, Intel Xeon).", "melt, quench and vibrations of the glass with PET-MAD, 6 runs (105 atoms): 1,071 to 1,302 s each on 4 vCPUs (Intel Xeon).", "r²SCAN relaxation of the glass in our DFT code, 6 runs (105 atoms): 210 to 512 s each on 16 vCPUs (AMD EPYC, Intel Xeon).", "levels of the glass in our DFT code, once with HSE06 and twice with dielectric-dependent PBE0, 6 runs (105 atoms): 208 to 375 s each on 16 vCPUs (AMD EPYC).", "melt and quench of the film with PET-MAD, 16 runs (132 atoms): 715 to 2,757 s each on 4 vCPUs (AMD EPYC, Intel Xeon).", "relaxation of the sheet on the film with PET-MAD and D3, 16 runs (168 atoms): 293 to 1,116 s each on 4 vCPUs (AMD EPYC, Intel Xeon).", "r²SCAN+rVV10 relaxation of the stack in our DFT code, 16 runs (168 atoms): 71 to 252 s each on 16 vCPUs (AMD EPYC, Intel Xeon)."]}